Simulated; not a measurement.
{"material": "TiN(001) on AlF₃(10−10) (rhombohedral trifluoride structure)", "family": "metal films on oxides and halides", "design": {"metal": "TiN(001)", "substrate": "AlF3(10-10)"}, "interface": "TiN(001) on AlF₃(10−10) (rhombohedral trifluoride structure)", "metal_structure": "rock salt", "model": "A clean film on a clean face, at 0 K. It is strained to a common cell with at least six of its atoms to a layer, and never to a smaller one or a multiple of that, even where the two lattices match, so it usually meets the face at many different sites. The work of adhesion is the work to part them, or twice the metal's surface energy if that is less. The contact angle follows from it by the Young–Dupré equation.", "method": "r²SCAN+rVV10 with PAW at 450 eV, in the DFT code. The learned potential PET-MAD searched for the face's reconstruction and the film's placing, and DFT relaxed the lowest that it found, with the ceramic's lower half held and the film's outer layers rigid. There is no dipole correction. Each material's crystal and surface energy, and an insulator's band edges, were calculated once beforehand, and aren't among this design's timed runs.", "check_against_measurements": {"summary": "The work of adhesion was compared with published wetting, mostly read at second hand (Harding 1970, Ogino 1973, Li 1992, Gladkikh 2015, and others). Nearly all is of liquid drops, whose works were divided by 0.78, the median ratio of the liquids' measured tensions to the calculated surface energies. On 46 pairs, changes were 0.73 J/m² off, against 0.84 for predicting none, but changes of substrate alone were no better than predicting none, and Fe, Co and Ni on silica came out about 1 J/m² too low. So the least change is supported only for a change of metal. A single contact angle, fitted to all pairs, does better, at 0.60. Pairs that reacted in the laboratory were left out, though some are allowed here, such as Ti on MgO. The angle was not scored, and the height and the barrier are unchecked. Three pairs that were found later, on Y₂O₃ and BaTiO₃, were missed by 0.4 to 0.6 J/m², and leave those figures nearly as they are. Only 16 of the listed crystals were compared, so the rest are unchecked, as are films of Sb, Bi and compounds.", "properties": {"work of adhesion": {"bar": "missed, with an error in a change of 0.73 J/m² where at most 0.45 was allowed, and 73% of signs right where 80% were needed", "least_change_taken_as_resolved": "0.8 J/m²"}}, "failed": {"a work of adhesion's change between two substrates": "an error in a change of 0.68 J/m², against a bar of 0.45 and 0.60 for predicting no change"}}, "warnings": ["The film is perfectly ordered, and none of its elements is let gather at a face. Its contact angle is only formal."], "work_of_adhesion_J_per_m2": 0.68, "work_to_part_J_per_m2": 0.68, "work_to_part_before_sides_relax_J_per_m2": 1.97, "work_to_part_by_PET_MAD_J_per_m2": 0.3, "given_back_as_sides_relax_J_per_m2": {"film": 0.31, "ceramic": 0.98}, "contact_angle_degrees": 128, "metal_surface_energy_J_per_m2": 1.78, "ceramic_surface_energy_mean_of_both_faces_J_per_m2": 1.28, "first_layer_above_highest_ceramic_atom_angstrom": 1.83, "first_layer_to_nearest_ceramic_atom": {"N–F": {"least_angstrom": 2.45, "mean_angstrom": 2.74, "film_atoms": 13, "film_atoms_near_the_least": 9, "near_means_within_angstrom": 0.35}, "N–Al": {"least_angstrom": 1.91, "mean_angstrom": 3.28, "film_atoms": 13, "film_atoms_near_the_least": 2, "near_means_within_angstrom": 0.35}, "Ti–F": {"least_angstrom": 2.06, "mean_angstrom": 2.58, "film_atoms": 13, "film_atoms_near_the_least": 7, "near_means_within_angstrom": 0.35}, "Ti–Al": {"least_angstrom": 2.76, "mean_angstrom": 3.35, "film_atoms": 13, "film_atoms_near_the_least": 4, "near_means_within_angstrom": 0.35}}, "in_the_top_angstrom_of_a_cell_of_the_bare_face": "2 F", "area_angstrom2": 120.0, "film_principal_strains": [0.0566, -0.0216], "angle_as_laid_between_film_shortest_in_plane_bond_and_face_shortest_repeat_degrees": 27.5, "k_mesh": [3, 2, 1], "electron_barrier_with_HSE06_edges_eV": 2.43, "ceramic_HSE06_gap_on_its_mesh_eV": 10.71, "barrier_range_over_the_middle_atoms_eV": 1.76, "barrier_definition": "The bulk's HSE06 conduction edge, lined up on the electrostatic potential at the slab's middle atoms, less the slab's r²SCAN+rVV10 Fermi level. The range is the span of those atoms' line-ups. That span is between single sites of a thin, relaxed slab, and isn't the mean's error. In 173 test designs the innermost atoms alone moved the mean by at most about 0.25 eV.", "bulk_HSE06_and_r2SCAN_edges_seconds_on_16_CPUs": 45, "crystals": ["AlF₃ is indexed in R-3c, with a = 4.802 Å, c = 12.491 Å, as DFT relaxed it. It started from the Crystallography Open Database's entry 1000467, which PET-MAD relaxed first."], "structure_relaxed_by_PET_MAD": {"cell_angstrom": [[-3.446, 8.964, 0.0], [-11.66, -4.482, 0.0], [0.0, 0.0, 28.866]], "elements": ["F", "F", "F", "F", "F", "F", "Al", "Al", "Al", "Al", "F", "F", "F", "F", "F", "F", "F", "F", "F", "F", "F", "F", "Al", "Al", "Al", "Al", "F", "F", "F", "F", "F", "F", "F", "F", "F", "F", "F", "F", "Al", "Al", "Al", "Al", "F", "F", "F", "F", "F", "F", "F", "F", "F", "F", "F", "F", "Al", "Al", "Al", "Al", "F", "F", "F", "F", "F", "F", "F", "F", "F", "F", "F", "F", "Al", "Al", "Al", "Al", "F", "F", "F", "F", "F", "F", "F", "F", "F", "F", "F", "F", "Al", "Al", "Al", "Al", "F", "F", "F", "F", "F", "F", "Ti", "Ti", "Ti", "Ti", "Ti", "Ti", "Ti", "Ti", "Ti", "Ti", "Ti", "Ti", "Ti", "N", "N", "N", "N", "N", "N", "N", "N", "N", "N", "N", "N", "N", "Ti", "Ti", "Ti", "Ti", "Ti", "Ti", "Ti", "Ti", "Ti", "Ti", "Ti", "Ti", "Ti", "N", "N", "N", "N", "N", "N", "N", "N", "N", "N", "N", "N", "N", "Ti", "Ti", "Ti", "Ti", "Ti", "Ti", "Ti", "Ti", "Ti", "Ti", "Ti", "Ti", "Ti", "N", "N", "N", "N", "N", "N", "N", "N", "N", "N", "N", "N", "N", "Ti", "Ti", "Ti", "Ti", "Ti", "Ti", "Ti", "Ti", "Ti", "Ti", "Ti", "Ti", "Ti", "N", "N", "N", "N", "N", "N", "N", "N", "N", "N", "N", "N", "N"], "positions_angstrom": [[-9.545, -3.097, 5.5], [-11.268, 1.384, 5.5], [-5.054, 2.615, 5.503], [-6.777, 7.097, 5.503], [-7.877, 0.176, 6.797], [-9.6, 4.658, 6.797], [-4.026, -1.445, 6.904], [-5.748, 3.037, 6.904], [-13.231, 5.096, 6.903], [-11.508, 0.614, 6.903], [-1.625, 1.316, 6.797], [-3.348, 5.798, 6.797], [-11.884, -1.04, 6.922], [-13.607, 3.442, 6.922], [-5.413, -0.468, 6.921], [-7.136, 4.014, 6.921], [-6.192, 1.727, 7.905], [-7.915, 6.209, 7.905], [-10.993, -3.19, 7.902], [-12.716, 1.292, 7.902], [-3.051, -0.632, 8.058], [-4.774, 3.85, 8.058], [-0.953, 2.166, 8.077], [-2.676, 6.648, 8.077], [-6.809, -0.006, 8.078], [-8.532, 4.475, 8.078], [-10.241, 0.665, 8.059], [-11.964, 5.147, 8.059], [-7.124, -1.751, 8.369], [-8.847, 2.731, 8.369], [-2.355, 3.25, 8.37], [-4.078, 7.732, 8.37], [-1.512, 0.986, 9.309], [-3.235, 5.468, 9.309], [-8.015, 0.495, 9.309], [-9.738, 4.977, 9.309], [-11.724, -1.414, 9.477], [-13.446, 3.068, 9.477], [-7.773, -2.988, 9.477], [-9.496, 1.494, 9.477], [-1.943, -0.747, 9.477], [-3.666, 3.735, 9.477], [-5.545, -0.08, 9.477], [-7.268, 4.402, 9.477], [-4.12, 2.014, 9.749], [-5.842, 6.496, 9.749], [-9.263, -2.014, 9.749], [-10.985, 2.468, 9.749], [-10.141, 0.214, 10.621], [-11.87, 4.69, 10.61], [-3.281, -0.237, 10.62], [-5.008, 4.261, 10.619], [-7.048, -2.196, 11.024], [-8.723, 2.38, 10.918], [-4.794, 0.73, 10.818], [-6.536, 5.226, 10.821], [-10.621, -1.52, 10.824], [-12.336, 2.957, 10.792], [-2.525, 3.591, 10.92], [-4.257, 8.102, 10.975], [-11.013, -3.251, 11.103], [-12.713, 1.209, 10.956], [-6.219, 1.786, 11.041], [-8.051, 6.161, 11.129], [-5.43, -0.49, 11.996], [-7.108, 4.013, 12.024], [-11.9, -1.026, 12.001], [-13.586, 3.417, 12.004], [-4.048, 1.553, 12.307], [-5.81, 6.118, 12.253], [-11.54, -4.472, 12.311], [-13.284, 0.103, 12.204], [-9.23, 6.744, 12.359], [-7.434, 2.275, 12.249], [-9.53, -1.621, 12.327], [-11.182, 2.756, 12.182], [-8.024, 0.529, 12.289], [-10.016, 5.05, 12.816], [-1.494, 0.921, 12.524], [-3.222, 5.512, 12.258], [-2.41, 3.392, 13.401], [-4.087, 7.648, 13.553], [-7.187, -1.628, 13.606], [-8.83, 2.711, 13.446], [-10.865, -3.694, 13.66], [-12.674, 0.956, 13.537], [-8.566, -0.661, 13.355], [-10.329, 3.495, 13.436], [-2.723, 1.738, 13.346], [-4.468, 6.002, 13.295], [-6.453, 2.026, 13.616], [-8.176, 6.59, 13.674], [-2.835, 1.204, 14.904], [-4.694, 4.874, 14.477], [-9.327, 0.061, 14.638], [-11.171, 3.321, 14.851], [-19.615, 8.503, 17.135], [-17.652, 6.049, 17.112], [-15.669, 3.646, 17.178], [-17.154, 10.198, 17.168], [-22.008, 6.752, 17.158], [-20.08, 4.34, 17.17], [-18.113, 1.934, 17.186], [-24.435, 5.011, 17.105], [-22.467, 2.601, 17.189], [-23.95, 9.168, 17.186], [-15.223, 7.793, 17.164], [-24.938, 0.902, 17.167], [-26.402, 7.466, 17.092], [-17.407, 8.138, 16.993], [-15.445, 5.72, 17.006], [-13.496, 3.312, 17.006], [-26.639, 5.375, 17.004], [-19.849, 6.418, 17.015], [-17.872, 3.978, 17.05], [-19.36, 10.565, 17.03], [-22.244, 4.675, 16.998], [-20.299, 2.273, 17.031], [-21.788, 8.829, 17.014], [-24.681, 2.948, 17.025], [-22.716, 0.568, 17.038], [-24.194, 7.101, 16.993], [-19.361, 10.543, 19.171], [-17.425, 8.121, 19.149], [-15.482, 5.728, 19.162], [-13.459, 3.303, 19.159], [-21.772, 8.818, 19.17], [-19.806, 6.417, 19.154], [-17.874, 4.01, 19.17], [-24.239, 7.086, 19.145], [-22.281, 4.69, 19.16], [-20.299, 2.274, 19.181], [-26.609, 5.39, 19.146], [-24.678, 2.973, 19.163], [-22.722, 0.533, 19.167], [-19.596, 8.481, 19.128], [-17.643, 6.066, 19.133], [-15.674, 3.652, 19.143], [-17.161, 10.198, 19.134], [-22.02, 6.753, 19.131], [-20.071, 4.345, 19.142], [-18.106, 1.93, 19.149], [-24.445, 5.029, 19.121], [-22.488, 2.613, 19.15], [-23.97, 9.162, 19.148], [-15.217, 7.794, 19.134], [-24.921, 0.896, 19.135], [-26.399, 7.444, 19.124], [-19.592, 8.479, 21.253], [-17.635, 6.066, 21.253], [-15.678, 3.652, 21.253], [-17.167, 10.203, 21.253], [-22.018, 6.755, 21.253], [-20.061, 4.342, 21.253], [-18.104, 1.928, 21.253], [-24.444, 5.031, 21.253], [-22.486, 2.618, 21.253], [-23.975, 9.168, 21.253], [-15.21, 7.789, 21.253], [-24.912, 0.894, 21.253], [-26.401, 7.445, 21.253], [-17.401, 8.134, 21.253], [-15.444, 5.721, 21.253], [-13.487, 3.308, 21.253], [-26.635, 5.376, 21.253], [-19.827, 6.41, 21.253], [-17.87, 3.997, 21.253], [-19.358, 10.547, 21.253], [-22.252, 4.687, 21.253], [-20.295, 2.273, 21.253], [-21.784, 8.824, 21.253], [-24.678, 2.963, 21.253], [-22.721, 0.55, 21.253], [-24.209, 7.1, 21.253], [-19.358, 10.547, 23.366], [-17.401, 8.134, 23.366], [-15.444, 5.721, 23.366], [-13.487, 3.308, 23.366], [-21.784, 8.824, 23.366], [-19.827, 6.41, 23.366], [-17.87, 3.997, 23.366], [-24.209, 7.1, 23.366], [-22.252, 4.686, 23.366], [-20.295, 2.273, 23.366], [-26.635, 5.376, 23.366], [-24.678, 2.963, 23.366], [-22.721, 0.55, 23.366], [-19.592, 8.479, 23.366], [-17.635, 6.066, 23.366], [-15.678, 3.652, 23.366], [-17.167, 10.203, 23.366], [-22.018, 6.755, 23.366], [-20.061, 4.342, 23.366], [-18.104, 1.928, 23.366], [-24.444, 5.031, 23.366], [-22.486, 2.618, 23.366], [-23.975, 9.168, 23.366], [-15.21, 7.789, 23.366], [-24.912, 0.894, 23.366], [-26.401, 7.445, 23.366]]}, "structure_relaxed_by_DFT": {"cell_angstrom": [[-3.446, 8.964, 0.0], [-11.66, -4.482, 0.0], [0.0, 0.0, 28.866]], "elements": ["F", "F", "F", "F", "F", "F", "Al", "Al", "Al", "Al", "F", "F", "F", "F", "F", "F", "F", "F", "F", "F", "F", "F", "Al", "Al", "Al", "Al", "F", "F", "F", "F", "F", "F", "F", "F", "F", "F", "F", "F", "Al", "Al", "Al", "Al", "F", "F", "F", "F", "F", "F", "F", "F", "F", "F", "F", "F", "Al", "Al", "Al", "Al", "F", "F", "F", "F", "F", "F", "F", "F", "F", "F", "F", "F", "Al", "Al", "Al", "Al", "F", "F", "F", "F", "F", "F", "F", "F", "F", "F", "F", "F", "Al", "Al", "Al", "Al", "F", "F", "F", "F", "F", "F", "Ti", "Ti", "Ti", "Ti", "Ti", "Ti", "Ti", "Ti", "Ti", "Ti", "Ti", "Ti", "Ti", "N", "N", "N", "N", "N", "N", "N", "N", "N", "N", "N", "N", "N", "Ti", "Ti", "Ti", "Ti", "Ti", "Ti", "Ti", "Ti", "Ti", "Ti", "Ti", "Ti", "Ti", "N", "N", "N", "N", "N", "N", "N", "N", "N", "N", "N", "N", "N", "Ti", "Ti", "Ti", "Ti", "Ti", "Ti", "Ti", "Ti", "Ti", "Ti", "Ti", "Ti", "Ti", "N", "N", "N", "N", "N", "N", "N", "N", "N", "N", "N", "N", "N", "Ti", "Ti", "Ti", "Ti", "Ti", "Ti", "Ti", "Ti", "Ti", "Ti", "Ti", "Ti", "Ti", "N", "N", "N", "N", "N", "N", "N", "N", "N", "N", "N", "N", "N"], "positions_angstrom": [[-9.545, -3.097, 5.5], [-11.268, 1.384, 5.5], [-5.054, 2.615, 5.503], [-6.777, 7.097, 5.503], [-7.877, 0.176, 6.797], [-9.6, 4.658, 6.797], [-4.026, -1.445, 6.904], [-5.748, 3.037, 6.904], [-13.231, 5.096, 6.903], [-11.508, 0.614, 6.903], [-1.625, 1.316, 6.797], [-3.348, 5.798, 6.797], [-11.884, -1.04, 6.922], [-13.607, 3.442, 6.922], [-5.413, -0.468, 6.921], [-7.136, 4.014, 6.921], [-6.192, 1.727, 7.905], [-7.915, 6.209, 7.905], [-10.993, -3.19, 7.902], [-12.716, 1.292, 7.902], [-3.051, -0.632, 8.058], [-4.774, 3.85, 8.058], [-0.953, 2.166, 8.077], [-2.676, 6.648, 8.077], [-6.809, -0.006, 8.078], [-8.532, 4.475, 8.078], [-10.241, 0.665, 8.059], [-11.964, 5.147, 8.059], [-7.124, -1.751, 8.369], [-8.847, 2.731, 8.369], [-2.355, 3.25, 8.37], [-4.078, 7.732, 8.37], [-1.512, 0.986, 9.309], [-3.235, 5.468, 9.309], [-8.015, 0.495, 9.309], [-9.738, 4.977, 9.309], [-11.724, -1.414, 9.477], [-13.446, 3.068, 9.477], [-7.773, -2.988, 9.477], [-9.496, 1.494, 9.477], [-1.943, -0.747, 9.477], [-3.666, 3.735, 9.477], [-5.545, -0.08, 9.477], [-7.268, 4.402, 9.477], [-4.12, 2.014, 9.749], [-5.842, 6.496, 9.749], [-9.263, -2.014, 9.749], [-10.985, 2.468, 9.749], [-10.153, 0.221, 10.567], [-11.9, 4.705, 10.559], [-3.284, -0.21, 10.59], [-5.006, 4.257, 10.565], [-6.986, -2.292, 11.013], [-8.699, 2.335, 10.841], [-4.834, 0.706, 10.84], [-6.516, 5.204, 10.892], [-10.585, -1.495, 10.91], [-12.3, 2.99, 10.852], [-2.591, 3.665, 11.001], [-4.241, 8.127, 10.891], [-10.985, -3.229, 11.176], [-12.811, 1.27, 10.947], [-6.302, 1.668, 11.08], [-8.058, 6.067, 11.245], [-5.318, -0.547, 12.011], [-7.062, 3.91, 11.976], [-11.943, -0.941, 11.936], [-13.62, 3.446, 11.982], [-4.13, 1.832, 12.048], [-5.769, 6.075, 12.283], [-11.592, -4.512, 12.326], [-13.318, 0.232, 12.257], [-9.265, 6.657, 12.482], [-7.547, 2.21, 12.257], [-9.506, -1.538, 12.369], [-11.051, 2.823, 12.112], [-8.057, 0.493, 12.438], [-9.962, 4.994, 13.181], [-1.488, 1.017, 12.319], [-3.254, 5.535, 12.708], [-2.167, 3.398, 13.467], [-4.27, 7.734, 13.405], [-7.138, -1.549, 13.456], [-8.899, 2.744, 13.28], [-10.994, -3.672, 13.73], [-12.529, 1.077, 13.456], [-8.686, -0.574, 13.702], [-10.477, 3.292, 13.751], [-2.737, 1.904, 12.974], [-4.724, 5.934, 13.711], [-6.662, 2.057, 13.733], [-8.031, 6.633, 13.732], [-3.436, 1.064, 14.188], [-5.024, 4.202, 13.882], [-10.069, 0.465, 13.953], [-12.151, 3.564, 14.07], [-20.318, 8.537, 16.022], [-18.526, 6.138, 16.18], [-16.481, 3.781, 16.102], [-17.899, 10.292, 16.16], [-22.612, 6.788, 15.95], [-20.856, 4.423, 16.15], [-19.098, 2.036, 15.997], [-25.543, 5.192, 16.008], [-23.226, 2.689, 16.111], [-24.865, 9.313, 16.153], [-16.125, 7.86, 16.146], [-25.778, 1.039, 16.0], [-27.387, 7.645, 16.089], [-18.228, 8.221, 16.04], [-16.314, 5.814, 15.994], [-14.354, 3.425, 16.024], [-27.528, 5.491, 16.061], [-20.6, 6.488, 16.049], [-18.717, 4.036, 16.109], [-20.11, 10.669, 15.58], [-23.015, 4.757, 15.794], [-21.146, 2.363, 16.045], [-22.632, 8.91, 15.977], [-25.622, 3.119, 16.0], [-23.587, 0.72, 16.068], [-25.226, 7.328, 15.65], [-20.238, 10.641, 18.113], [-18.281, 8.234, 18.15], [-16.252, 5.806, 18.129], [-14.364, 3.431, 18.129], [-22.585, 8.898, 18.053], [-20.714, 6.537, 18.13], [-18.675, 4.06, 18.149], [-25.043, 7.188, 18.076], [-23.14, 4.812, 18.059], [-21.094, 2.364, 18.156], [-27.456, 5.508, 18.149], [-25.516, 3.106, 18.065], [-23.641, 0.677, 18.15], [-20.43, 8.584, 18.074], [-18.479, 6.156, 18.147], [-16.524, 3.74, 18.088], [-18.018, 10.309, 18.114], [-22.866, 6.854, 18.028], [-20.906, 4.443, 18.109], [-18.95, 2.008, 18.062], [-25.298, 5.154, 18.05], [-23.343, 2.74, 18.093], [-24.824, 9.262, 18.098], [-16.072, 7.898, 18.111], [-25.769, 1.024, 18.062], [-27.262, 7.572, 18.108], [-20.443, 8.585, 20.209], [-18.486, 6.172, 20.209], [-16.529, 3.758, 20.209], [-18.017, 10.308, 20.209], [-22.868, 6.861, 20.209], [-20.911, 4.448, 20.209], [-18.954, 2.034, 20.209], [-25.294, 5.137, 20.209], [-23.337, 2.724, 20.209], [-24.826, 9.274, 20.209], [-16.06, 7.895, 20.209], [-25.763, 1.0, 20.209], [-27.251, 7.55, 20.209], [-18.251, 8.24, 20.209], [-16.294, 5.827, 20.209], [-14.337, 3.413, 20.209], [-27.486, 5.482, 20.209], [-20.677, 6.516, 20.209], [-18.72, 4.103, 20.209], [-20.208, 10.653, 20.209], [-23.103, 4.792, 20.209], [-21.146, 2.379, 20.209], [-22.634, 8.93, 20.209], [-25.528, 3.069, 20.209], [-23.571, 0.655, 20.209], [-25.06, 7.206, 20.209], [-20.208, 10.653, 22.322], [-18.251, 8.24, 22.322], [-16.294, 5.827, 22.322], [-14.337, 3.413, 22.322], [-22.634, 8.93, 22.322], [-20.677, 6.516, 22.322], [-18.72, 4.103, 22.322], [-25.06, 7.206, 22.322], [-23.103, 4.792, 22.322], [-21.146, 2.379, 22.322], [-27.485, 5.482, 22.322], [-25.528, 3.069, 22.322], [-23.571, 0.655, 22.322], [-20.443, 8.585, 22.322], [-18.486, 6.172, 22.322], [-16.529, 3.758, 22.322], [-18.017, 10.308, 22.322], [-22.868, 6.861, 22.322], [-20.911, 4.448, 22.322], [-18.954, 2.034, 22.322], [-25.294, 5.137, 22.322], [-23.337, 2.724, 22.322], [-24.826, 9.274, 22.322], [-16.06, 7.895, 22.322], [-25.763, 1.0, 22.322], [-27.251, 7.55, 22.322]]}, "run_times": ["search of a film's placings with PET-MAD (200 atoms): 220 s on 16 vCPUs (AMD EPYC).", "r²SCAN+rVV10 relaxation of a slab, 6 runs (96 to 200 atoms): 92 to 2,820 s each on 16 vCPUs (AMD EPYC).", "r²SCAN+rVV10 levels of a slab (200 atoms): 95 s on 16 vCPUs (AMD EPYC)."]}